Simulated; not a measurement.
{"formula": "MgNi2Al3", "space_group": "P4/mmm", "property": "orbital make-up of the electronic states", "method": {"name": "r²SCAN, with Löwdin's projections of the states", "program": "our DFT code", "known_error": "In our tests on 61 crystals, our DFT code and VASP agreed within 0.05 eV on a centre and 1 point on a share nine times in ten, but another choice of orbitals often changes a share by 10 to 60% of itself, and typically moves a centre by 0.1 eV, or by 0.3 for an early metal's d and 0.7 for a metal's p."}, "notes": ["Our DFT code projects the states on free atoms' orbitals, made orthogonal by Löwdin's method, and our own script averages over energy, so counts and shares are approximate.", "A shell's centre is the mean energy of the middle 80% of its filled states, over all its element's atoms, and its marks are the means around their 10% and 90% points. Its count includes its share of the bonds, so a formally empty shell has one too.", "Energies are from the Fermi level, and states are counted down to −12 eV, or −17 for Al 3p. A shell may have gaps between its marks, so its centre is a mean and needn't be a level. Weight in a distant band can pull a mark far out, and the centre too.", "Densities of states are of both spins, and are converged to about 5%, except beside narrow peaks and in dips. Those at the Fermi level are averaged over about 0.1 eV, so beside a steep edge they take in its tail.", "The rest of the states lies in shells that aren't named, such as most elements' outer s, or in no orbital, as between the atoms. Most metals' empty p shells aren't projected on, so their neighbours' counts and shares take in part of that weight."], "values": {"filled_shells": {"Ni 3d": {"electrons_per_atom": 9.0, "centre_eV": -2.42, "lower_mark_eV": -4.1, "upper_mark_eV": -1.1}, "Al 3p": {"electrons_per_atom": 2.6, "centre_eV": -4.04, "lower_mark_eV": -8.0, "upper_mark_eV": -0.8}}, "states_at_the_fermi_level_per_eV_per_atom": 0.35, "mean_states_per_eV_per_atom_in_ranges_from_the_fermi_level": {"−1.5 to 0 eV": 0.47, "−0.3 to 0 eV": 0.4, "0 to 0.3 eV": 0.31, "0 to 1.5 eV": 0.29}, "shares_at_the_fermi_level_percent": {"Al 3p": 43, "Ni 3d": 36, "the rest": 21}, "states_at_the_fermi_level_per_eV_per_atom_of_its_element": {"Ni 3d": 0.38, "Al 3p": 0.31}}, "structure": {"cell": {"a": 2.847, "c": 10.354}, "sites": [["Mg", "1a", 0, 0, 0], ["Ni", "2g", 0, 0, 0.3614], ["Al", "1d", 0.5, 0.5, 0.5], ["Al", "2h", 0.5, 0.5, 0.2198]], "relaxed_in": "r²SCAN", "starting_structure": "a calculated one from the Alexandria database"}, "ground_state": {"method": "r²SCAN", "program": "our DFT code", "energy_above_hull_meV_per_atom": 105, "magnetic_order": "none"}, "notes_on_the_results": {"notes": ["Within 1.5 eV of the Fermi level the density of states, per eV and atom and averaged over about 0.1 eV, is highest (0.72) at −0.60 eV. It stays above half of that from −1.13 to −0.03 eV. Within 1.5 eV of the Fermi level it is lowest (0.27) at +1.35 eV."]}, "run_times": {"this_property": ["Our DFT code, r²SCAN single point with density of states (6 atoms, 576 k-points, 3,703-point k-mesh for the density of states): 39 s on 4 vCPUs (Intel Xeon)."]}}